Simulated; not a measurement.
{"film": "amorphous Ga–Zn oxide (Ga:Zn = 1:2)", "defect": "one added H", "method": "Plane-wave PAW DFT in VASP 6.6.1, with the potentials In_d, Ga_d_GW, Zn, O and H, at 450 eV, in a periodic amorphous cell of about 72 metal atoms, made self-consistent at the one k-point (¼, ¼, ¼). Each run begins with a rough one in PBEsol, which in a charged cell gives a BRMIX warning, as it starts from neutral atoms. Every run is a single point at a structure that r²SCAN relaxed in our DFT code, in a cell that a learned potential had quenched. A defect's structure is a minimum from a search about one site. It needn't be the lowest there, nor its charge the stable one. The cell has one defect for about 100 O, and a uniform background cancels any charge. Its O are matched to the perfect film's by the least movement, which also names any vacant site, and a distance from the defect is from the nearest of that site and its H. r²SCAN and LAK are meta-GGAs, and HSE06 is a screened hybrid. A shift is a core electron's binding energy, as XPS sees it, less its element's mean in the perfect cell. An initial-state shift has no hole, and is that of the depth of r²SCAN's 1s level, for the metals too. A shift with the hole comes from the cost in total energy of taking an electron from one atom's O 1s, In 3d, Ga 2p or Zn 2p shell and out of the cell, while the valence electrons relax, without spin, and the atoms and the other core electrons are held. That cost less the 1s level's depth is set against its mean over eight O, or two atoms of that metal, drawn at random from the perfect cell, and the difference is added to the initial-state shift. A defect's cell is aligned with the perfect one on the levels of the half of the atoms that lie furthest from the defect. The atoms described are any hydroxyl's O, the nearest metal to any H on metal and, where electrons are trapped, the nearby metal or pair of metals whose spheres gain most s electrons in r²SCAN. Beside an H, those must also match the metals that hold the electrons in our DFT code. If that leaves no O or no metal, the most changed one is added, which is that within 4 Å whose 1s level the defect moves most, up or down. In, Ga and Zn count as bonded to O within 2.65, 2.35 and 2.5 Å, and to H within 2.45, 2.2 and 2.25, and H to O within 1.3.", "film's_making": "The film is modelled by 7 cubic, periodic and stoichiometric cells of 156 atoms, with no surface and no hydrogen of their own. A learned potential cooled each from a melt, at 30 K/ps from 1,900 to 700 K, at no pressure. Most compositions were cooled more slowly, but those like this one then tend to crystallise. 1 more of this film's cells was dropped for beginning to crystallise. r²SCAN relaxed the cells to zero pressure, though a cube keeps a shear stress of about 1 GPa, and aged them: it put a vacancy (neutral, and +2) or a proton at each O, or a hydride beside each metal atom, relaxed, undid that and relaxed again, and kept any form that was over 0.04 eV lower with no O–O or metal–metal bond. A wider search can still find lower ones. A sputtered or ALD film isn't made so, and its structure may differ.", "known_errors": "An initial-state shift can have the wrong sign beside a defect: in our first 450 or so defects, r²SCAN's hole added 0.4 to 1.0 eV at a hydroxyl, and took 0.3 to 1.0 eV from a metal with trapped electrons, 0.2 ± 0.1 from a hydride's metal and 0.1 ± 0.2 from an O beside a vacancy. Beside a charged defect that was alone, with no free carriers, the shifts would be roughly 0.2 eV higher for each positive charge and lower for each negative one, which can be 100% of them, and that isn't added. The few drawn atoms leave the zero of the shifts with a hole unsure by about 0.04 eV, or 8% of a shift of 0.5 eV. In five defects' cells, a cutoff of 600 eV or four k-points moved r²SCAN's shifts by at most 0.01 eV, or 2% of their mean size. Between gases, such shifts were within about 5% of those of PySCF with all electrons, though each metal had only two or three gases. No larger cell was tried, and no second code has repeated a film.", "lab_check": "Against hydroxyls' measured O 1s shifts in eight crystalline hydroxides and oxyhydroxides, r²SCAN's were 14% (0.16 eV) off on average, mostly too small, which passes our bar of 25%. LAK's and HSE06's were 12% off. In amorphous InGaZnO₄, ZnGa₂O₄ and ZnAl₂O₄, seven separations of O 1s from a metal's line, less the same in that metal's own oxide, were 92% (0.23 eV) off in r²SCAN, which misses that bar, though the sources themselves scatter by 0.1 to 0.3 eV. The shifts of metal–metal bonds in GaSe and InSe had the right sign and were 33% too small, but are too few for a test. No shift at a vacancy or a hydride was checked.", "series": "XPS shifts: added H atoms in amorphous Ga–Zn oxide (Ga:Zn = 1:2)", "cell": {"name": "cell 2, site 131", "atoms_with_no_defect": "Ga24 Zn48 O84", "side_Å": 12.45, "film's_density_g/cm³": 5.14}, "charge": "+1", "hydrogen_is": "a hydroxyl", "atoms_within_4_Å_of_the_defect_or_described_below,_by_their_numbers_in_this_cell,_xyz_in_Å": "H 156: 0.00 0.00 0.00; O 122: -0.51 0.01 0.87; O 76: 0.78 0.19 -1.49; Ga 23: 0.20 -1.33 1.99; Zn 42: -2.45 0.02 0.49; Zn 60: -0.13 2.18 1.27; Zn 58: -1.02 0.11 -2.34; O 131: 1.56 -1.98 0.97; Zn 41: 2.13 -1.24 -1.39; O 138: -1.31 2.56 -0.24; Ga 9: 1.78 1.68 -1.92; O 142: -0.89 -2.97 -0.47; O 135: -2.80 0.07 -1.42; O 94: 1.89 1.96 1.63; O 84: 0.82 -0.46 3.47; Zn 37: 0.92 -3.56 -0.11; O 117: -1.32 1.80 3.00; O 107: -0.83 -1.59 -3.34; O 115: 3.73 -0.74 -0.12; O 110: -0.89 -2.73 2.50; Ga 1: -0.94 3.15 -1.98; Ga 20: 3.59 1.21 0.65; Ga 12: -1.54 -2.82 -2.14; O 144: -3.41 -1.69 0.72; O 78: -1.55 1.81 -3.09; O 123: 1.47 -2.92 -2.12; O 141: 3.21 2.04 -0.91; O 91: 0.88 3.28 -1.96; Ga 2: 3.29 -1.59 1.48", "about_this_form": ["The film doesn't go back once this defect is undone, so its changes include a lasting rearrangement."], "atoms": [{"line": "O 1s of atom 122", "is": "a hydroxyl's O", "neighbours_(and_how_many_O_each_metal_has)": "Ga at 1.88 Å (4 O), Zn at 1.98 Å (4 O), Zn at 2.24 Å (5 O); H at 1.003 Å", "from_the_defect_Å": 1.0, "in_the_perfect_film": "Ga at 1.79 Å (4 O), Zn at 1.87 Å (4 O), Zn at 1.93 Å (4 O)", "moved_from_there_Å": 0.2, "initial-state_shift_in_r²SCAN_eV": 1.27, "of_which_the_change_from_the_perfect_film_eV": 1.77, "shift_with_the_hole_eV": {"r²SCAN": 1.9, "LAK": 2.02, "HSE06": 1.94}}, {"line": "Ga 2p of atom 23", "is": "the most changed metal within 4 Å", "neighbours": "O at 1.83, 1.83, 1.84 and 1.88 Å; nearest metal Zn at 3.06 Å", "from_the_defect_Å": 2.4, "in_the_perfect_film": "O at 1.79, 1.85, 1.85 and 1.86 Å; nearest metal Zn at 3.07 Å", "moved_from_there_Å": 0.1, "initial-state_shift_in_r²SCAN_eV": 0.4, "of_which_the_change_from_the_perfect_film_eV": 0.64, "shift_with_the_hole_eV": {"r²SCAN": 0.42, "LAK": 0.44, "HSE06": 0.47}}], "other_atoms_within_4_Å": {"columns": "the atom (and its neighbours), its distance from the defect in Å, its initial-state shift in r²SCAN, and the change in that from the perfect film, in eV", "rows": ["O 76 (GaZn2) 1.70 0.30 0.56", "Zn 42 (4 O) 2.50 -0.11 0.40", "Zn 60 (5 O, was 4 O) 2.52 0.16 0.19", "Zn 58 (4 O) 2.56 0.00 0.18", "O 131 (Ga2Zn) 2.70 0.48 0.19", "Zn 41 (4 O) 2.83 0.24 0.19", "O 138 (GaZn2) 2.88 -0.51 0.02", "Ga 9 (4 O) 3.12 -0.24 0.23", "O 142 (GaZn2) 3.14 0.05 0.12", "O 135 (Zn4) 3.14 -0.40 0.08", "O 94 (GaZn3) 3.17 0.31 -0.10", "O 84 (Ga2Zn2) 3.59 0.24 0.24", "Zn 37 (5 O) 3.68 0.14 0.15", "O 117 (Zn4) 3.73 0.02 0.08", "O 107 (GaZn3) 3.80 0.64 0.14", "O 115 (Ga3Zn) 3.80 0.63 -0.02", "O 110 (GaZn3) 3.80 0.66 0.18", "Ga 1 (4 O) 3.84 -0.28 0.07", "Ga 20 (5 O) 3.84 0.06 -0.08", "Ga 12 (4 O) 3.86 0.41 0.07", "O 144 (Zn4) 3.88 -0.36 0.04", "O 78 (GaZn3) 3.90 -0.35 0.09", "O 123 (Zn4) 3.90 0.13 0.04", "O 141 (Ga2) 3.91 -0.92 -0.03", "O 91 (Ga2Zn) 3.92 -0.07 0.10", "Ga 2 (4 O) 3.95 0.19 -0.01"]}, "initial-state_shifts_in_r²SCAN_of_the_cell's_83_O_other_than_a_hydroxyl's": {"mean_change_from_the_perfect_film_of_the_16_within_4_Å_eV": 0.11, "greatest_eV": {"here": 0.88, "at_the_same_sites_in_the_perfect_film": 0.9}, "number_over_+0.8_eV": {"here": 2, "at_the_same_sites_in_the_perfect_film": 3}}, "rough_addition_to_the_shifts_beside_the_defect_if_it_were_alone,_with_no_background_or_free_carriers,_as_a_point_charge_in_the_film's_calculated_static_permittivity_eV": 0.25, "mean_seconds_for_one_hole_on_16_vCPUs,_with_the_last_two_starting_from_r²SCAN's_orbitals": {"the start in PBEsol": 315, "r²SCAN": 387, "LAK": 454, "HSE06": 2887}, "run_times": ["r²SCAN ground state, with core levels and field gradients, in VASP, 2 runs (156 to 157 atoms): 490 to 499 s each on 16 vCPUs (AMD EPYC, Intel Xeon).", "single points with a core hole in r²SCAN, then LAK, then HSE06, in VASP, 2 runs (157 atoms): 3,920 to 4,170 s each on 16 vCPUs (AMD EPYC).", "LAK ground state, with core levels and field gradients, in VASP (157 atoms): 478 s on 16 vCPUs (AMD EPYC).", "HSE06 ground state, with core levels and field gradients, in VASP (157 atoms): 2,642 s on 16 vCPUs (Intel Xeon)."]}